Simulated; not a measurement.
{"formula": "CsPdPuCl6", "space_group": "P312", "property": "electric field gradients and quadrupole couplings", "method": {"name": "r²SCAN+U (U = 1 eV on Pu)", "program": "dft", "known_error": "In our tests on 74 crystals, none a known magnet or with a U, 83 quadrupole couplings lay typically 10% from the measured ones, but small ones can be far off, and in four salts with nearly degenerate d orbitals Fe's Mössbauer splittings were mostly 1.6 to 3 times too large."}, "notes": ["The gradients are for atoms at rest. Vzz is the tensor's principal value of largest size. A coupling is the size of eQVzz/h, for the isotope's tabulated quadrupole moment Q (Stone, IAEA, INDC(NDS)-0833, 2021).", "Spin–orbit coupling is left out, which can move the gradients at and beside Pu. In our tests it moved some heavy elements' by next to nothing, and Bi's in Bi₂Se₃ by over half.", "The remaining notes are on the crystal's structure and ground state.", "With spin–orbit coupling a gap in r²SCAN+U is usually too narrow, so it needn't be nearer the real one than the gap without.", "r²SCAN+U can choose the wrong magnetic order, or give one to a crystal that really has none."], "caution": "The crystal's structure or ground state is in some doubt; see the notes after the results.", "values": {"sites": {"Cs": {"Vzz_1e21_V_per_m2": -6.23, "asymmetry": 0.1, "isotope": "133Cs", "quadrupole_coupling_size_MHz": 0.517, "highest_NQR_line_MHz": 0.111}, "Pd": {"Vzz_1e21_V_per_m2": null}, "Pu": {"Vzz_1e21_V_per_m2": null}, "Cl": {"Vzz_1e21_V_per_m2": 8.9, "asymmetry": 0.57, "Vzz_axis": "towards a neighbouring Pd", "isotope": "35Cl", "quadrupole_coupling_size_MHz": 17.6, "highest_NQR_line_MHz": 9.26}}}, "structure": {"cell": {"a": 6.783, "c": 7.94}, "sites": [["Cs", "1a", 0, 0, 0], ["Pd", "1d", "1/3", "2/3", 0.5], ["Pu", "1f", "2/3", "1/3", 0.5], ["Cl", "6l", 0.0211, 0.3729, 0.6891]], "relaxed_in": "r²SCAN+U (U = 1 eV on Pu)", "starting_structure": "a calculated one from the Alexandria database"}, "ground_state": {"method": "r²SCAN+U", "program": "dft", "energy_above_hull_meV_per_atom": 55, "magnetic_order": "ferrimagnetic", "kind_of_order_is_decided_in_this_method": false}, "notes_on_the_results": {"notes": ["In 10²¹ V/m², Vzz comes out as −0.39 (asymmetry 0.66) at Pd. That isn't given as a value, since it's what is left of large parts that cancel, on which our codes have disagreed.", "In 10²¹ V/m², Vzz comes out as +8.64 (asymmetry 0.31) at Pu. That isn't given as a value, since the f shell may be partly filled, and this calculation can't be relied on for which of its orbitals are filled.", "By Löwdin's projections, Cl's p orbital along the axis of Vzz holds 1.73 electrons, and the two across it 1.85 each on average. These counts move charge from anions to cations, so they compare only between sites with like neighbours, and to about 0.03 electron. In our tests an imbalance of under 0.2 electron followed the gradient poorly.", "The gradients are those of the magnetic state, whose order, uneven filling of the orbitals or slight distortion can give a site a gradient or an asymmetry that the structure's symmetry forbids. Where it makes a site's atoms differ, the largest is given. Vzz runs from +8.57 to +8.90 at Cl. An NQR line leaves out the hyperfine field of that order, which would split it.", "The remaining notes are on the crystal's structure and ground state.", "The ground state's moments on plutonium are the spins alone, without the orbital moments that spin–orbit coupling brings. The real moments on plutonium, and their order, may be quite different, or they may vanish.", "The magnetic order is undecided, since the lowest states are too close to rank with confidence.", "An order of the f orbitals strains the crystal by up to 0.3% and shifts atoms by up to 0.03 Å, which is averaged out in the structure that is given.", "The electrons with a U may settle in several states, and this is the lowest that a search found in this cell.", "The crystal has moments on Pd, which has no U, and in our tests on such compounds the gap in r²SCAN+U was typically a third of HSE06's."]}, "run_times": {"this_property": ["r²SCAN+U single point with electric field gradients (9 atoms, 144 k-points, spin-polarised): 98 s on 16 vCPUs (Intel Xeon).", "r²SCAN+U single point (9 atoms, 144 k-points, spin-polarised): 72 s on 16 vCPUs (Intel Xeon).", "Together these used 45 vCPU-minutes."]}}